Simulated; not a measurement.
{"formula": "Ta2Co2In", "space_group": "P4/mbm", "property": "magnetic ground state among collinear orders", "method": {"name": "r²SCAN", "program": "dft", "known_error": "On metals of V to Ni other than oxides and halides in our tests, it told rightly whether a magnet has a net moment or is an antiferromagnet in 82 of 96, made strong magnets' net moments 14% too large on average, and gave moments to 13 of 22 that have no magnetic order. Its competing phases and elements may have used any of our builds. Put on one zero, their energies agreed within 0.13 meV per atom in nine of ten, but about one magnetic run in fifty ended in another state."}, "notes": ["The moments are spins alone, and a site's is that within a sphere whose radius is about 0.4 of its atom's shortest bond.", "The values with spin–orbit coupling rest on a further run, with no atom moved and the spins started along c. All the others leave it out.", "r²SCAN puts the magnetic metals Cr, Fe and Co too low in energy beside many of their compounds, so one that has been made can seem unstable, most of all where that element is among its competing phases.", "Plain r²SCAN's moments in the antiferromagnetic metals that we tested were about right where the measured ones are large, but 1 to 2 μB too high where those are about 2 μB or less. Plain r²SCAN also gives moments, small or large, to many metals that have no magnetic order."], "caution": "Some of these results are doubtful; see the notes after them.", "structure": {"cell": {"a": 7.049, "c": 3.084}, "sites": [["Ta", "4g", 0.1638, 0.6638, 0], ["Co", "4h", 0.3709, 0.8709, 0.5], ["In", "2b", 0, 0, 0.5]], "relaxed_in": "r²SCAN", "starting_structure": "a calculated one from the Alexandria database"}, "values": {"magnetic_order": "antiferromagnetic", "kind_of_order_is_decided_in_this_method": true, "net_moment_μB_per_formula_unit": 0.0, "site_moments_μB": {"Co": [1.02, -1.02]}, "with_spin_orbit": {"sizes_of_spin_moments_μB": {"Co": 1.01}}, "without_it_on_the_same_k_points": {"sizes_of_spin_moments_μB": {"Co": 1.01}}, "list_of_orders": [{"order": "the ground state's order (spins opposed in none of the Co–Co pairs at 2.55 Å, all at 3.93 Å, none at 3.98 Å and none at 5.56 Å)", "energy_meV_per_magnetic_atom": -51}, {"order": "spins opposed in all of the Co–Co pairs at 2.55 Å, half at 3.93 Å, all at 3.98 Å and all at 5.56 Å", "energy_meV_per_magnetic_atom": -46}, {"order": "spins opposed in all of the Co–Co pairs at 2.55 Å, half at 3.93 Å, all at 3.98 Å and none at 5.56 Å", "energy_meV_per_magnetic_atom": -45}, {"order": "spins opposed in half of the Co–Co pairs at 2.55 Å, half at 3.93 Å, half at 3.98 Å and half at 5.56 Å", "energy_meV_per_magnetic_atom": -33}, {"order": "parallel spins (0.6 μB on Co)", "energy_meV_per_magnetic_atom": 0}]}, "ground_state": {"method": "r²SCAN", "program": "dft", "energy_above_hull_meV_per_atom": 67}, "notes_on_the_results": {"notes": ["By their coarse meshes of k-points, the list's energies can be several meV off.", "Spins are parallel out to 3.08 Å, and opposed in all of the Co–Co pairs at 3.91 Å and in none at 4.02 Å. The spins form (100) layers 1.8 Å apart, two up and two down.", "This is the lowest state found from 12 collinear starts. The list's distances and energies, per Co, are from rougher runs with fewer k-points, on the structure relaxed from parallel spins. With the two compared states relaxed and with the full k-points, this state lies 56 meV per Co below parallel spins. The list leaves out further states, from −18.6 up."]}}